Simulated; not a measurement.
{"formula": "Y6CP2Se3", "space_group": "C2/m", "property": "plasma frequency and Fermi velocity", "method": {"name": "r²SCAN", "program": "The DFT code and BoltzTraP2 26.3.1", "known_error": "In our tests on 28 metals, its plasma frequencies missed the measured ones by 13% in the median and were mostly too high, most of all in the magnets Fe and FeSn, at 1.7 and 2.6 times the measured."}, "notes": ["BoltzTraP2 interpolated the bands from 614 irreducible k-points. The sums over the Fermi surface are at 300 K, without spin–orbit coupling. The plasma frequency is Drude's, unscreened. All electrons are taken to have one mean free path λ, which isn't calculated. Correlations that make electrons heavier are left out."], "structure": {"cell": {"a": 17.482, "b": 3.939, "c": 8.072, "beta": 104.48}, "sites": [["Y", "4i", 0.1486, 0, 0.0839], ["Y", "4i", 0.1691, 0, 0.5736], ["Y", "4i", 0.4983, 0, 0.7864], ["C", "2a", 0, 0, 0], ["P", "4i", 0.3343, 0, 0.6681], ["Se", "2c", 0, 0, 0.5], ["Se", "4i", 0.3304, 0, 0.1639]], "relaxed_in": "r²SCAN", "starting_structure": "a calculated one from the Alexandria database"}, "values": {"plasma_frequency_eV": 3.72, "rms_fermi_velocity_1e5_m_per_s": 6.31, "resistivity_times_mean_free_path_1e-16_ohm_m2": 23.3, "lowest_plasma_frequency_eV": 3.2, "highest_plasma_frequency_eV": 4.11, "resistivity_times_mean_free_path_along_best_axis_1e-16_ohm_m2": 19.5, "resistivity_times_mean_free_path_along_worst_axis_1e-16_ohm_m2": 29.9}, "ground_state": {"method": "r²SCAN", "program": "dft", "energy_above_hull_meV_per_atom": 7, "magnetic_order": "none"}, "notes_on_the_results": {"notes": ["The plasma frequency is 4.11 eV along b, 3.79 at 31° from [101] and 3.20 at 10° from [10−1], with a root mean square of 3.72. On their own k-mesh, these sums have 0.30 states per eV and atom at the Fermi level.", "The resistivity times λ is 19.5 × 10⁻¹⁶ Ω m² along b, 22.6 at 29° from the normal to the ab plane and 29.9 at 7° from [10−1], with a harmonic mean of 23.3."]}, "run_times": {"this_property": ["r²SCAN single point with band energies, 5 runs (12 atoms, 200 k-points): from 13 s (bands at 86 k-points) to 29 s (bands at 320 k-points) on 16 vCPUs (AMD EPYC), summing to 1.9 min.", "BoltzTraP2, band interpolation and Boltzmann transport, 3 runs (12 atoms, 3 bands): from 4 s (86 irreducible k-points) to 5 s (614 irreducible k-points) on 4 vCPUs (AMD EPYC), summing to 13 s.", "Together these used 31 vCPU-minutes."]}}